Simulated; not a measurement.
{"formula": "Tb7RhI12", "space_group": "R-3", "property": "band gap", "method": {"name": "HSE06, without phonons or spin–orbit coupling, but for the values that name the coupling", "program": "our DFT code", "known_error": "We have no test on a narrow gap among heavy atoms with 4f electrons in the core, and in our tests on 56 compounds of Tl, Pb or Bi, HSE06 without spin–orbit coupling missed the measured gap by 0.5 eV on average, and was usually too wide."}, "notes": ["In our tests on eight semiconductors of Ru or Ir, HSE06's gaps were 0.3 eV wider than measured on average, and r²SCAN's were the nearer in six.", "Real 4f levels can lie within the gap, and absorb light below it.", "Coordinates of k are in the reciprocal axes of the conventional cell.", "The remaining notes are on the crystal's structure and ground state.", "Tb is calculated as trivalent, with its 4f electrons held in the core, so their moment and levels are left out. Its PAW file is pslibrary's, regenerated with an added f projector that was set by agreement with VASP.", "The ground state's values with spin–orbit coupling are our DFT code's without it, plus the changes that VASP finds in r²SCAN, since our DFT code can't add it with our PAW files that hold 4f electrons in the core."], "caution": "The crystal's structure or ground state is in some doubt; see the notes after the results.", "structure": {"cell": {"a": 15.436, "c": 10.733}, "sites": [["Tb", "3a", 0, 0, 0], ["Tb", "18f", 0.0442, 0.16, 0.3591], ["Rh", "3b", 0, 0, 0.5], ["I", "18f", 0.016, 0.5876, 0.16], ["I", "18f", 0.0507, 0.1817, 0.8401]], "relaxed_in": "r²SCAN+rVV10", "starting_structure": "a calculated one from the Materials Project"}, "values": {"band_gap_eV": 0.45, "gap_type": "indirect", "valence_top_at": "zone-boundary point k = (0.5, 0.5, 0)", "conduction_bottom_at": "zone-boundary point k = (0.5, 0, 0.5)", "least_direct_gap_eV": 0.48, "least_direct_gap_at": "zone-boundary point k = (0.5, 0, 0.5)", "band_gap_with_spin_orbit_eV": 0.45, "least_direct_gap_with_spin_orbit_eV": 0.48}, "ground_state": {"method": "r²SCAN+rVV10", "program": "our DFT code", "energy_above_hull_meV_per_atom": 0, "band_gap_eV": 0.13, "band_gap_with_spin_orbit_eV": 0.13, "magnetic_order_without_4f_moments": "none"}, "notes_on_the_results": {"notes": ["Spin–orbit coupling doesn't change the gap in VASP's r²SCAN on this structure, and so is taken not to change HSE06's. That is only an estimate, and may be too wide, since VASP's band edges weren't searched for. The least direct gap with it is estimated in the same way. The coupling can't be added in our DFT code, since our PAW files with 4f electrons in the core are only scalar-relativistic.", "The coupling changes the ground state's gap by at most a third, and on average narrows its direct gaps by under a third of the least one, so the bands are taken not to be inverted by it.", "The remaining notes are on the crystal's structure and ground state.", "The ground state's band edges weren't searched for again with spin–orbit coupling, so its gap with that may be too wide."]}, "run_times": {"this_property": ["Our DFT code, HSE06 single point with band energies, 2 runs (20 atoms, 3×3×3 k-mesh): 6.0 min (bands at 4 k-points) and 10 min (bands at 9 k-points) on 32 vCPUs (AMD EPYC).", "Our DFT code, HSE06 single point (20 atoms, 3×3×3 k-mesh): 3.0 min on 32 vCPUs (AMD EPYC).", "Together these used 10 vCPU-hours."]}}